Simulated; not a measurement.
{"formula": "Na(NH3)2Br", "space_group": "C2/c", "property": "Bader charges", "method": {"name": "r²SCAN+rVV10, with Bader's analysis of the density", "program": "our DFT code", "known_error": "In our tests on over 100 crystals, our DFT code's and VASP's mean charges of an element differed by 0.01 e in the median, and by about 0.3 e at most, in perchlorates, where our DFT code's match a calculation with all the electrons."}, "notes": ["A Bader charge is not an oxidation state: in a salt it's usually smaller, and in an alloy it also counts how the atoms share the space.", "Our own script averages the atoms' charges, and gives any maximum of the density on a bond between two like atoms of a non-metal or metalloid to those atoms.", "The remaining notes are on the crystal's structure and ground state.", "The gap in r²SCAN+rVV10 is typically 20 to 30% too narrow, by our tests."], "structure": {"cell": {"a": 10.961, "b": 7.399, "c": 6.039, "beta": 102.9}, "sites": [["Na", "4e", 0, 0.1888, 0.25], ["N", "8f", 0.1805, 0.3852, 0.3086], ["H", "8f", 0.1384, 0.4935, 0.762], ["H", "8f", 0.2335, 0.4022, 0.468], ["H", "8f", 0.2569, 0.1377, 0.7897], ["Br", "4e", 0, 0.8027, 0.25]], "relaxed_in": "r²SCAN+rVV10", "starting_structure": "a calculated one from the Alexandria database"}, "values": {"mean_charges_e": {"Na": 0.87, "N": -1.18, "H": 0.39, "Br": -0.82}, "mean_basin_volumes_Å3": {"Na": 9.8, "N": 19.5, "H": 4.3, "Br": 44.7}}, "ground_state": {"method": "r²SCAN+rVV10", "program": "our DFT code", "energy_above_hull_meV_per_atom": 7, "magnetic_order": "none"}, "run_times": {"this_property": ["Our DFT code, r²SCAN+rVV10 single point with Bader charges (20 atoms, 180 k-points): 10 s on 16 vCPUs (Intel Xeon)."]}}